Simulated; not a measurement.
{"formula": "NiGaSi", "space_group": "P4/nmm", "property": "electric field gradients and quadrupole couplings", "method": {"name": "r²SCAN", "program": "our DFT code", "known_error": "In our tests on 74 crystals, 83 quadrupole couplings of various elements lay typically 10% from the measured ones, and within 25% four times in five, though small ones can be far off."}, "notes": ["The gradients are for atoms at rest. Vzz is the tensor's principal value of largest size. A coupling is the size of eQVzz/h, for the isotope's tabulated quadrupole moment Q (Stone, IAEA, INDC(NDS)-0833, 2021).", "The gradient at Ni is less sure than the known error says. In our repeats of gradients over 0.3 × 10²¹ V/m² that passed our other checks, our DFT code's and VASP's sizes differed by over a quarter at 17 of 48 sites of Ni and 12 of 44 of Ir, against 4% of all others."], "caution": "Some of these results are doubtful; see the notes after them.", "values": {"sites": {"Ni": {"Vzz_1e21_V_per_m2": -0.42, "asymmetry": 0.0, "isotope": "61Ni", "quadrupole_coupling_size_MHz": 1.63, "highest_NQR_line_MHz": 0.813}, "Ga": {"Vzz_1e21_V_per_m2": -0.15, "asymmetry": 0.0, "Vzz_axis": "along c", "isotope": "69Ga", "quadrupole_coupling_size_MHz": 0.624, "highest_NQR_line_MHz": 0.312}, "Si": {"Vzz_1e21_V_per_m2": -0.22, "asymmetry": 0.0}}}, "structure": {"origin_choice": 2, "cell": {"a": 3.866, "c": 5.54}, "sites": [["Ni", "2c", 0.25, 0.25, 0.2748], ["Ga", "2a", 0.75, 0.25, 0], ["Si", "2b", 0.75, 0.25, 0.5]], "relaxed_in": "r²SCAN", "starting_structure": "a guess, made by putting other elements into another crystal's structure, and relaxing or resizing it with learned potentials"}, "ground_state": {"method": "r²SCAN", "program": "our DFT code", "energy_above_hull_meV_per_atom": 0, "magnetic_order": "none"}, "notes_on_the_results": {"notes": ["At Ga, a coarser mesh of k-points changes the gradient by 13%.", "By Löwdin's projections, Ga's p orbital along the axis of Vzz holds 0.75 electrons, and the two across it 0.75 each on average. These counts move charge from anions to cations, so they compare only between sites with like neighbours, and to about 0.03 electron. In our tests an imbalance of under 0.2 electron followed the gradient poorly.", "At Ni and Si, a coarser mesh of k-points may change the gradient by up to a quarter, or by 0.04 × 10²¹ V/m² where it is small."]}, "run_times": {"this_property": ["Our DFT code, r²SCAN single point with electric field gradients (6 atoms, 4,500 k-points): 11 s on 16 vCPUs (AMD EPYC).", "Our DFT code, r²SCAN single point with electric field gradients (6 atoms, 2,268 k-points): 16 s on 4 vCPUs (AMD EPYC).", "Our DFT code, r²SCAN single point (6 atoms, 972 k-points): 11 s on 4 vCPUs (AMD EPYC).", "Together these used 4.7 vCPU-minutes."]}}